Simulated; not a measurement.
{"formula": "Rb2KTlCl4", "space_group": "P2/m", "property": "effective masses", "method": {"name": "r²SCAN+rVV10 without spin–orbit coupling or phonons, as the bare bands' conductivity masses, averaged over each edge's carriers at 300 K", "program": "The DFT code and BoltzTraP2 26.3.1"}, "notes": ["A carrier's mass is the harmonic mean over directions.", "The distance to the next band is the least at one k-point, among the states within 0.1 eV of the edge.", "Spin–orbit coupling on its heavy atoms can change the masses markedly.", "Coordinates of k are in the reciprocal axes of the conventional cell.", "The remaining notes are on the crystal's structure and ground state.", "Without spin–orbit coupling, the gap in r²SCAN+rVV10 of a halide of Tl or Pb is typically about 10% too narrow.", "With spin–orbit coupling a gap in r²SCAN+rVV10 is usually too narrow, so it needn't be nearer the real one than the gap without."], "caution": "Some of these results are doubtful; see the notes after them.", "values": {"electron_mass_mₑ": 0.7, "electron_masses_by_direction_mₑ": {"along b": 0.5, "at 14° from the normal to the ab plane": 0.67, "at 14° from a": 1.3}, "electron_density_of_states_mass_mₑ": 0.73, "effective_density_of_conduction_states_at_300_K_per_cm3": 1.6e+19, "conduction_bottom_at": "zone-boundary point k = (0.5, 0, 0)", "distance_to_the_next_conduction_band_eV": 0.77, "hole_mass_mₑ": 3.9, "hole_masses_by_direction_mₑ": {"along c": 2.9, "along b": 4.3, "normal to the bc plane": 5.2}, "hole_density_of_states_mass_mₑ": 5.9, "effective_density_of_valence_states_at_300_K_per_cm3": 3.6e+20, "valence_top_at": "zone-boundary point k = (0.5, 0.5, 0)", "distance_to_the_next_valence_band_eV": 0.99}, "structure": {"cell": {"a": 7.845, "b": 4.54, "c": 7.891, "beta": 109.41}, "sites": [["Rb", "1a", 0, 0, 0], ["Rb", "1f", 0, 0.5, 0.5], ["K", "1e", 0.5, 0.5, 0], ["Tl", "1g", 0.5, 0, 0.5], ["Cl", "2m", 0.2608, 0, 0.7577], ["Cl", "2n", 0.2576, 0.5, 0.2478]], "relaxed_in": "r²SCAN+rVV10", "starting_structure": "a calculated one from the Alexandria database"}, "ground_state": {"method": "r²SCAN+rVV10", "program": "dft", "energy_above_hull_meV_per_atom": 14, "magnetic_order": "none"}, "notes_on_the_results": {"on_the_method": {"known_error": "We have no test on bands as narrow as its holes', whose masses depend strongly on the functional, and whose real carriers often hop as small polarons."}}, "run_times": {"this_property": ["r²SCAN+rVV10 single point with band energies, 5 runs (8 atoms, 32 k-points): from 6 s (bands at 254 k-points) to 11 s (bands at 288 k-points) on 16 vCPUs, summing to 42 s.", "BoltzTraP2, band interpolation and Boltzmann transport (8 atoms, 2 bands, 578 irreducible k-points): 5 s on 4 vCPUs (AMD EPYC).", "Together these used 12 vCPU-minutes."]}}